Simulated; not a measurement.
{"formula": "NbRhGe", "space_group": "F-43m", "property": "refractive index and optical absorption", "method": {"name": "r²SCAN by independent particles, moved to HSE06's gap, without excitons, local fields, phonons or spin–orbit coupling", "program": "dft", "known_error": "In our tests on 54 crystals with direct gaps over 1.2 eV, it missed the refractive index measured below the gap by 3% on average, while Abbe numbers were about a quarter too high, and absorption near the edge was often only half the measured."}, "notes": ["The onsets share the error of HSE06's gap. In our tests on 13 compounds of Ru, Rh or Os without moments, to which it gave under 2.3 eV, HSE06's gap was always wider than the measured one, by 0.35 eV on average.", "The remaining notes are on the crystal's structure and ground state.", "In an intermetallic compound, boride, carbide or silicide of a transition metal, the gap in r²SCAN can be too wide as well as too narrow."], "caution": "Some of these results are doubtful; see the notes after them.", "values": {"refractive_index_at_long_wavelengths": 4.3, "electronic_permittivity": 18.5, "refractive_index_at_589_nm": 5.6, "abbe_number": null, "onset_of_direct_absorption_at_1_per_μm_eV": 1.71, "onset_above_band_gap_eV": 0.37, "onset_of_direct_absorption_at_10_per_μm_eV": 2.09, "direct_absorption_at_589_nm_per_μm": 10, "efficiency_of_an_ideal_solar_cell_0.5_μm_thick_by_direct_absorption_percent": 20.9}, "structure": {"cell": {"a": 5.94}, "sites": [["Nb", "4a", 0, 0, 0], ["Rh", "4c", 0.25, 0.25, 0.25], ["Ge", "4b", 0.5, 0.5, 0.5]], "relaxed_in": "r²SCAN", "starting_structure": "a guess, made by putting other elements into a known structure and scaling its cell"}, "ground_state": {"method": "r²SCAN", "program": "dft", "energy_above_hull_meV_per_atom": 7, "magnetic_order": "none"}, "notes_on_the_results": {"notes": ["Every transition is moved up by 0.42 eV, which makes the least direct gap 1.71 eV, as in HSE06. The band gap in HSE06 is 1.34 eV, and without phonons nothing is absorbed between the two.", "The transition across r²SCAN's least direct gap, at X, is allowed: its Kane energy 2|p|²/m is 3.76 eV, as a mean over polarisations. That is summed over the 2 transitions within about 0.03 eV of the lowest.", "Up to 9 eV, the mean ε₂, smoothed by 0.1 eV, has peaks of 43 at 3.2 eV and 23 at 5.6 eV.", "Light of 589 nm lies above the direct gap, so the index there is the real part of a complex one, which we haven't tested and which can change fast with the wavelength. The index rises by 0.8205 from 656 to 486 nm, for an Abbe number of 5.6, which doesn't count, since the crystal absorbs at or near those wavelengths.", "Sunlight (AM1.5G) offers 35.0 mA/cm² above the band gap of 1.34 eV, of which a film 500 nm thick on a mirror, with no reflection at its front, absorbs 21.9 by direct transitions. With only the radiative loss of a perfect absorber with that gap, a film's efficiency would be 20.9%. With so indirect a gap a real film also absorbs with a phonon's help, as silicon does, and could be far more efficient.", "The remaining notes are on the crystal's structure and ground state.", "The crystal lies 7 meV per atom above another structure of this formula, one from the Materials Project in space group Pnma."]}, "run_times": {"this_property": ["HSE06 single point with band energies (3 atoms, 7×7×7 k-mesh, bands at 3 k-points): 16 s on 16 vCPUs (AMD EPYC).", "r²SCAN single point with independent-particle optics, 2 runs (3 atoms, 7×7×7 k-mesh): 5 s (1 k-point for the optics, 15 empty bands) and 12 s (22 empty bands, k·p interpolation between the k-points) on 4 vCPUs (AMD EPYC).", "Together these used 5.4 vCPU-minutes."]}}